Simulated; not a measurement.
{"property": "capture of carriers at a defect's level", "host": "4H-SiC", "formula": "SiC", "space_group": "P6_3mc", "defect": "C on a site of Si next to F on a site of C", "symbol": "C_Si–F_C", "level": "(+2/+1)", "series": ["Capture at the levels of C_Si–F_C in 4H-SiC", "Capture at the (+2/+1) level of C_Si in 4H-SiC, alone and with a neighbouring defect", "Capture at the (+2/+1) level of F_C in 4H-SiC, alone and with a neighbouring defect"], "method": "Every value is calculated by DFT, and not measured, in our plane-wave PAW DFT code. Each is under its method's name: the screened hybrid HSE06; DD-r²SCAN, which is r²SCAN with a share of 1/ε∞ = 0.151 of unscreened exact exchange; the middle-range hybrid HISS; or plain r²SCAN, whose gap is too narrow. The cell has 160 sites, on r²SCAN's lattice, with a shifted 2×2×2 k-mesh and smooth cutoffs centred on 510 eV (HSE06 and HISS) and 570 eV (DD-r²SCAN and r²SCAN). Each charge's start came from a search of many sites, shapes and spins in r²SCAN and HSE06, on an earlier build. HSE06 relaxed those starts. To find two states that a downhill path joins, one charge's structure is then given the other charge and relaxed. Each method relaxed both states at those spins, and followed each along the line through the minima, with closed shells kept unpolarised. Lower electronic states were searched for at both minima's structures, and not at the other points. The points take a looser SCF tolerance than the default, which moved a test's energy by under 0.2 meV. Where the carrier leaves its orbital on the defect, the difference of the two curves is extended as a straight line. Levels have Kumagai and Oba's correction (Phys. Rev. B 89, 195205), and count from that method's own band edges. The ions beyond the cell are added, as a second vibration that a point charge displaces, to the relaxation energies, Huang–Rhys factors, light, barriers and cross-sections. Cross-sections follow Alkauskas, Yan and Van de Walle (Phys. Rev. B 90, 075202), on each method's anharmonic curves. All take HSE06's electron–phonon coupling with the bands within 26 meV of the edge, uncorrected for the cell's charge, and a point charge's Sommerfeld factor at HSE06's harmonic mean mass. That analysis is by our own code. There is no spin–orbit coupling, dispersion term, vibrational entropy or narrowing of the gap by vibrations.", "lab_check": {"result": "This kind missed most of the marks that were set before it was compared with measurements. Only its levels passed. The figures are HSE06's, mostly for Si, Ge and GaN, and no gate oxide or silicon nitride was checked.", "levels": "Passed in HSE06 and DD-r²SCAN, and missed in the other two. 55 of 57 were found, and missed by 0.13 eV on average (10% of the gap), and by up to 0.67. DD-r²SCAN's missed by 0.13, HISS's by 0.18 and r²SCAN's by 0.28. Differences within a host missed by 0.14 eV, which is 90% of their mean size, though those over 0.2 eV had the right sign in 93% of pairs. The only three in oxides (Ga₂O₃ and ZnO) were all about 0.4 eV too shallow (34 to 71% of their depth). HSE06's gaps of GaN and AlN are 8% too narrow, and the other hybrids' 5 to 16% too wide. Oxides' gaps may be further off.", "relaxation_energies": "Missed. 20 were too large by 0.17 eV on average (53% of the measured mean), as an offset and not a factor, and the other hybrids' were larger still. In GaN about 0.07 eV of that comes from how the measured ones are defined. Changes within a host were good to 28%, and those over 0.1 eV had the right sign in 96% of pairs. Ten phonon energies were 37% too low, largely as they leave out the ions beyond the cell.", "light": "Missed. All 16 energies were too low, by 0.45 eV on average (17%; DD-r²SCAN's missed by 12% and HISS's by 11%) and by up to 1.3 in ZnO, though changes over 0.2 eV within a host all had the right sign. Ten widths in GaN were within 11% on average, but their order was unreliable.", "cross_sections": "Missed badly. 30 of 44 got a value. The 16 that release under three times their relaxation energy were off by a median factor of 10, and by up to 10⁵. The other 14 were off by a median factor of about 6,000, and by up to 10¹⁰ or more, nearly all too low, as were all 7 at attractive centres.", "barriers": "Missed. The cross-sections' own had a value for only 11, which missed by 0.02 eV on average, or as much as their size. Of the 16 classical barriers on the curves, 8 were under 0.1 eV, and the rest were 0.12 to 2.3 eV. So a high barrier or a small cross-section here doesn't show that the real capture is slow."}, "known_error": "A random sample, of 69 levels of 25 defects, was repeated in HSE06 in a cell about twice as large, at one k-point. In gaps over 2 eV the levels moved by 0.3% of the gap on average, the relaxation energies by 1.5% of their mean and the barriers by 5% of theirs. In narrower gaps those were 1.3%, 7% and 27%, the last mostly in a few cases. Cross-sections typically moved under twofold, but at worst by over 10⁵ (in Ge). By the later, fuller set of those repeats, about one in nine distances between the minima, and one in seven Huang–Rhys factors, moved by 10% or more. Searching 26 crossings in all coordinates changed their barriers by about 20% of their mean, and lowered 5 by over 0.1 eV. In a small cell, VASP's HSE06 repeated 172 sums of the two relaxation energies to 0.3% of their mean in the wider gaps, and to 0.5% in the narrower. In one more it ended in another electronic state, and was 55% higher. A barrier that rests on an extended curve is rough. Searching 61 defects again, with three times the random moves, found a lower state at 7 of their 183 stable charges (4%).", "definitions": "Q is the mass-weighted distance along the straight line from the higher charge's minimum (x = 0) to the lower's (x = 1). A charge's relaxation energy is its energy at the other's structure above its own minimum. Its phonon energy is from the cell's curvature along Q about that minimum, and its Huang–Rhys factor counts the phonons in its relaxation. A barrier on the curves is the least classical energy at which the two states meet, with the carrier at its band's edge. Tunnelling or a crossing off the line can make a real activation energy far lower, and a repulsive centre's field adds to it. Marcus's is (released − λ)²/4λ, for the mean relaxation energy λ, where the two are within twofold. A capture is inverted if it releases more than the final charge's relaxation energy. Light's energies are vertical ones, between the level and that band's edge. They're given where they lie in the gap and both charges keep the carrier on the defect, and don't show that it glows. A width is at half height, for a Gaussian. It takes one vibration along the line for all those in the cell, and so is narrower than they would give wherever soft and stiff ones both take part. A cross-section is for direct capture by many phonons alone, into one final structure, and is the coefficient over √(3kT/m), with the density-of-states mass. It leaves out capture through excited or hydrogen-like states, other vibrations, Auger capture and light, so a real one can be far larger. The carrier is taken to be in its band, though many oxides trap holes by themselves. A host's atom between the sites, with an empty site beside it, has sometimes just swung aside by about 1 Å, with its bonds whole. A small v is a vacancy.", "notes_with_values_in_HSE06_unless_they_name_another_method": ["Some of these results are doubtful; see the notes after them."], "band_gap_eV": {"HSE06": 3.14, "DD-r²SCAN": 3.5, "HISS": 3.68, "r²SCAN": 2.61}, "level_above_valence_band_eV": {"HSE06": 1.78, "DD-r²SCAN": 1.88, "HISS": 2.16, "r²SCAN": 1.32}, "distance_between_the_minima_u½Å": {"HSE06": 3.22, "DD-r²SCAN": 3.46, "HISS": 3.52, "r²SCAN": 3.15}, "longest_move_of_an_atom_Å": {"HSE06": 0.64, "DD-r²SCAN": 0.69, "HISS": 0.71, "r²SCAN": 0.63}, "part_of_each_relaxation_energy_from_ions_beyond_the_cell_eV": 0.09, "states": [{"charge": 2, "net_spin_μB": 1, "structure_in_HSE06": "One F lies 0.39 Å from a 4-fold site of C, with 2 Si at 1.89 Å. One C lies 0.50 Å from a 4-fold site of Si, with 3 C at 1.56 to 1.57 Å. Those two atoms are 2.70 Å apart.", "relaxation_energy_eV": {"HSE06": 0.51, "DD-r²SCAN": 0.63, "HISS": 0.75, "r²SCAN": 0.45}, "phonon_energy_meV": {"HSE06": 30, "DD-r²SCAN": 32, "HISS": 33, "r²SCAN": 29}, "Huang_Rhys_factor": {"HSE06": 15.0, "DD-r²SCAN": 18.0, "HISS": 21.0, "r²SCAN": 13.0}}, {"charge": 1, "net_spin_μB": 0, "structure_in_HSE06": "One F lies 0.55 Å from a 4-fold site of C, with 2 Si at 1.81 to 1.82 Å. One C lies 0.48 Å from a 4-fold site of Si, with 3 C at 1.56 to 1.57 Å. Those two atoms are 2.66 Å apart.", "relaxation_energy_eV": {"HSE06": 0.37, "DD-r²SCAN": 0.52, "HISS": 0.54, "r²SCAN": 0.37}, "phonon_energy_meV": {"HSE06": 38, "DD-r²SCAN": 41, "HISS": 42, "r²SCAN": 38}, "Huang_Rhys_factor": {"HSE06": 8.1, "DD-r²SCAN": 11.0, "HISS": 12.0, "r²SCAN": 8.1}}], "electron_capture": {"reaction": "C_Si–F_C(+2) + e⁻ → C_Si–F_C(+1)", "centre": "attractive", "energy_released_eV": {"HSE06": 1.36, "DD-r²SCAN": 1.62, "HISS": 1.52, "r²SCAN": 1.28}, "barrier_on_the_curves_eV": {"HSE06": "not found, as the level stops moving", "DD-r²SCAN": "not found, as the level stops moving", "HISS": "not found, as the level stops moving", "r²SCAN": "not found, as the level stops moving"}, "Marcus's_barrier_eV": {"HSE06": 0.48, "DD-r²SCAN": 0.48, "HISS": 0.3, "r²SCAN": 0.47}, "emitted_light_eV": {"HSE06": 0.99, "DD-r²SCAN": 1.1, "HISS": 0.98, "r²SCAN": 0.91}, "absorbed_light_that_frees_the_carrier_eV": {"HSE06": 1.87, "DD-r²SCAN": 2.25, "HISS": 2.28, "r²SCAN": 1.73}, "no_cross_section": "The curves give none."}, "hole_capture": {"reaction": "C_Si–F_C(+1) + h⁺ → C_Si–F_C(+2)", "centre": "repulsive", "energy_released_eV": {"HSE06": 1.78, "DD-r²SCAN": 1.88, "HISS": 2.16, "r²SCAN": 1.32}, "barrier_rests_on_an_extended_curve_in": "DD-r²SCAN", "barrier_on_the_curves_eV": {"HSE06": "over 2.5", "HISS": "over 2.5"}, "Marcus's_barrier_eV": {"HSE06": 1.03, "DD-r²SCAN": 0.74, "HISS": 0.88, "r²SCAN": 0.51}, "emitted_light_eV": {"HSE06": 1.27, "DD-r²SCAN": 1.25, "HISS": 1.4, "r²SCAN": 0.87}, "its_width_at_0_K_eV": {"HSE06": 0.3, "DD-r²SCAN": 0.3, "HISS": 0.33, "r²SCAN": 0.28}, "absorbed_light_that_frees_the_carrier_eV": {"HSE06": 2.15, "DD-r²SCAN": 2.4, "HISS": 2.7, "r²SCAN": 1.69}, "doubts_on_the_cross_section": "In HSE06 the capture releases over three times its relaxation energy, where one vibration gives far too little, and other routes usually take over.", "direct_multiphonon_cross_section_at_300_K_cm²": {"HSE06": "under 1e-24", "DD-r²SCAN": "under 1e-24", "HISS": "under 1e-24", "r²SCAN": 3.6e-22}, "in_HSE06": {"coupling_eV_per_u½Å": 0.015, "coupling_taken_at": "C_Si–F_C(+2)", "Sommerfeld_factor_at_300_K": 0.0028}}, "agreement_between_methods": {"the_level_lies": {"in the gap's upper half": "HSE06, DD-r²SCAN, HISS and r²SCAN"}, "the_electron's_capture_is": {"inverted": "HSE06, DD-r²SCAN, HISS and r²SCAN"}, "the_hole's_capture_is": {"inverted": "HSE06, DD-r²SCAN, HISS and r²SCAN"}, "range_of_λ_among_the_hybrids_as_percent_of_its_mean": 38}, "atoms_in_HSE06": {"orbital_that_takes_the_carrier": "By Löwdin's projections at x = 0.5 and one k-point, which can make like atoms differ, it has 27% on Si2 (mostly p), 12% on C1 (mostly p), 9% on Si3 (mostly p) and 7% on Si1 (mostly p), and 10% on the half of the atoms that is furthest from the defect.", "bonds_and_near_distances_that_change_most_Å_from_+2_to_+1": ["Si2–F1 1.891 → 2.557", "Si3–F1 2.472 → 1.823", "Si1–F1 1.887 → 1.814", "Si5–C6 1.938 → 1.890", "Si4–C5 1.934 → 1.894", "Si3–C7 1.802 → 1.837"], "columns": "atom | place at x = 0, in Å from the defect's middle | move to x = 1, in Å | moments at x = 0 and 1, in μB | Bader charges likewise", "nearest_atoms": ["F1 | 0.00 1.31 -0.34 | -0.42 -0.22 -0.43 | 0.02 -0.05 | -0.94 -0.98", "C1 | 0.00 -1.31 0.34 | 0.01 0.02 0.00 | 0.45 0.42 | -0.05 -0.07", "C2 | -1.35 -1.70 -0.35 | 0.00 0.01 0.00 | 0.04 0.04 | -2.04 -2.05", "C3 | 1.35 -1.69 -0.35 | 0.01 0.00 0.01 | 0.04 0.04 | -2.04 -2.05", "C4 | 0.00 -0.94 1.86 | 0.01 0.00 0.00 | 0.03 0.03 | -2.02 -2.03", "Si1 | -1.68 1.96 0.24 | -0.03 -0.02 -0.05 | 0.01 -0.03 | 2.91 2.91", "Si2 | 1.68 1.96 0.24 | 0.08 -0.01 0.02 | 0.01 -0.33 | 2.91 2.37", "Si3 | 0.00 0.96 -2.79 | -0.04 0.02 0.23 | 0.01 -0.02 | 2.82 2.93", "C5 | -3.02 0.94 -0.46 | -0.07 0.00 0.00 | 0.01 0.00 | -2.85 -2.87", "C6 | 3.03 0.94 -0.46 | 0.08 -0.01 0.01 | 0.01 -0.03 | -2.85 -2.88", "C7 | 1.54 0.05 -2.96 | -0.03 0.02 0.04 | 0.00 0.00 | -2.86 -2.86", "Si4 | -4.62 1.83 0.18 | -0.03 0.00 0.00 | 0.00 0.00 | 2.84 2.85", "Si5 | 4.63 1.84 0.18 | 0.03 -0.01 0.00 | 0.00 -0.03 | 2.84 2.85"]}, "curves_in_HSE06": {"columns": "x | Q in u½Å | the cell's energy in eV above its own minimum, of C_Si–F_C(+2) | of C_Si–F_C(+1). Brackets mark a point that the curve leaves out, as one charge's electrons are changing their state there or before it, and a dash one that wasn't obtained.", "points": ["-0.81 | -2.60 | 2.692 | 2.956", "-0.67 | -2.16 | 1.467 | 1.752", "-0.50 | -1.61 | 0.614 | 0.915", "0.00 | 0.00 | 0.000 | 0.279", "0.17 | 0.54 | 0.023 | 0.263", "0.33 | 1.07 | 0.073 | 0.246", "0.50 | 1.61 | 0.133 | 0.200", "0.67 | 2.14 | 0.203 | 0.122", "0.83 | 2.68 | 0.292 | 0.040", "1.00 | 3.22 | 0.422 | 0.000", "1.33 | 4.29 | 0.974 | 0.283", "1.47 | 4.72 | 1.400 | 0.630", "1.65 | 5.32 | 2.296 | 1.436", "1.83 | 5.89 | 3.564 | 2.627"]}, "host_crystal": {"primitive_cell_Å": ["3.0779 0.0000 0.0000", "-1.5390 2.6655 0.0000", "0.0000 0.0000 10.0772"], "supercell_matrix": [[0, 4, 0], [2, -1, -1], [-5, -2, 0]], "nearest_image_Å": 12.3, "means_over_directions_in_r²SCAN": {"optical_permittivity": 6.64, "static_permittivity": 10.0, "mean_longitudinal_optical_phonon_meV": 121}, "masses_of_one_band_and_valley_in_HSE06": {"electron": {"density_of_states": 0.35, "harmonic_mean": 0.34}, "hole": {"density_of_states": 1.6, "harmonic_mean": 0.68}}}, "notes_on_the_results": {"notes_with_values_in_HSE06_unless_they_name_another_method": ["C_Si–F_C(+1) has opposed moments, and may be a broken-symmetry stand-in for its true spin state.", "When the lowest C_Si–F_C(+2) was given an electron, it relaxed to a state 0.18 eV above the lowest C_Si–F_C(+1).", "In HSE06, DD-r²SCAN, HISS and r²SCAN the level stops moving along the line before it reaches the conduction band. An excited state, which an extended curve may follow, or other motions could still take it there, so this doesn't show that electrons are captured slowly.", "In HSE06 and HISS the bound on the hole's barrier holds only on this straight line. Two parabolas with the mean relaxation energy would cross at under half that height, so a bent path may be far lower.", "In HSE06, DD-r²SCAN, HISS and r²SCAN an atom moves by over 0.6 Å, so one straight vibration describes the change only roughly.", "In DD-r²SCAN and HISS the carrier moves to other atoms on the way to the conduction band, and the curves follow it. Its first orbital might still reach the band.", "In DD-r²SCAN C_Si–F_C(+2) changes its electronic state on the way to the valence band, probably as its remaining electron hops to the carrier's atom. Its curve is extended from before that change."]}, "run_times": ["HSE06 relaxation and search for lower electronic states in our DFT code, 4 runs (160 atoms): 30 to 56 s each on one H100.", "HSE06 in our DFT code: both charges' relaxations, the points of both curves, and the searches for lower electronic states (160 atoms): 325 s on one H100.", "HSE06 relaxation of the perfect supercell, and band edges in the primitive cell, in our DFT code (160 atoms): 17 s on one H200.", "HSE06 electron–phonon couplings with the band edges in our DFT code (160 atoms): 179 s on one H100.", "DD-r²SCAN in our DFT code: both charges' relaxations, the points of both curves, and the searches for lower electronic states (160 atoms): 471 s on one H100.", "DD-r²SCAN relaxation of the perfect supercell, and band edges in the primitive cell, in our DFT code (160 atoms): 17 s on one H200.", "HISS in our DFT code: both charges' relaxations, the points of both curves, and the searches for lower electronic states (160 atoms): 335 s on one H100.", "HISS relaxation of the perfect supercell, and band edges in the primitive cell, in our DFT code (160 atoms): 24 s on one H200.", "r²SCAN in our DFT code: both charges' relaxations, the points of both curves, and the searches for lower electronic states (160 atoms): 2,215 s on 32 vCPUs (AMD EPYC 9755).", "r²SCAN relaxation of the perfect supercell, and band edges in the primitive cell, in our DFT code (160 atoms): 28 s on 32 vCPUs (AMD EPYC)."]}